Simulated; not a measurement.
{"formula": "Na4CuAgP2", "space_group": "C2/m", "property": "band gap", "method": {"name": "HSE06, without phonons or spin–orbit coupling, but for the values that name the coupling", "program": "dft", "known_error": "In our tests on 80 compounds of Cu or Ag, HSE06 missed the measured gap by 0.35 eV on average, and was usually too narrow."}, "notes": ["Coordinates of k are in the reciprocal axes of the conventional cell."], "values": {"band_gap_eV": 1.35, "gap_type": "indirect", "valence_top_at": "zone-boundary point k = (0, 1, 0)", "conduction_bottom_at": "Γ", "least_direct_gap_eV": 1.41, "least_direct_gap_at": "zone-boundary point k = (0, 1, 0)", "band_gap_with_spin_orbit_eV": 1.34}, "structure": {"cell": {"a": 7.048, "b": 8.631, "c": 5.367, "beta": 92.27}, "sites": [["Na", "8j", 0.1411, 0.3256, 0.2477], ["Cu", "2a", 0, 0, 0], ["Ag", "2c", 0, 0, 0.5], ["P", "4i", 0.2695, 0, 0.2313]], "relaxed_in": "r²SCAN", "starting_structure": "a calculated one from the Open Quantum Materials Database"}, "ground_state": {"method": "r²SCAN", "program": "dft", "energy_above_hull_meV_per_atom": 0, "band_gap_eV": 0.96, "magnetic_order": "none"}, "notes_on_the_results": {"notes": ["The gap with spin–orbit coupling is HSE06's, less the 0.01 eV that the coupling takes from the gap in r²SCAN on this structure."]}, "run_times": {"this_property": ["HSE06 single point with band energies (8 atoms, 108 k-points, bands at 2 k-points): 20 s on 16 vCPUs (Intel Xeon).", "r²SCAN+SOC single point with band energies (8 atoms, 96 k-points, with a search for the band edges over many further k-points): 11 s on 16 vCPUs (Intel Xeon).", "Together these used 8.3 vCPU-minutes.", "Of these, the runs added for a study of the band edges with spin–orbit coupling (methods run: r²SCAN+SOC) used 2.9 vCPU-minutes.", "A calculation may also rest on runs that weren't added for it."]}}